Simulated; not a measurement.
{"series": "Exchange of hydroxide, oxide or water for C₆H₆O₂, to give Ti(IV) with 1 × catecholate, at a net charge of q", "what_changes": "the net charge q, by protons", "about": "These values are gathered from the members' own records, and the series may have further members that aren't given here. A pair of members is compared in the methods that have both. The methods disagree on it if two put it in opposite orders, each by more than any stated margin, and it's otherwise too close to tell if one is within that margin. Signs are counted likewise. A percentage is null where the mean size is within the margin. Agreement between methods doesn't show that they're right.", "quantities": [{"quantity": "log₁₀ K of exchange, with 12 outer waters", "methods_and_checks": ["Single points in def2-TZVPD and SMD water, with any CCSD(T) in a local approximation (DLPNO) and near its basis limit, on B3LYP-D4's structures and vibrations of the lowest forms that a learned potential proposed, at 25 °C. Any CCSD(T) has ωB97M-V's outer waters. All methods share their arrangements, which scatter by about 6 kJ/mol a solute, so small differences between members may be chance. We found too few measured constants of this sort to check it. As a rough guide, this is the check of our binding constants. Against 553 binding constants that were measured, or follow from measured constants, ωB97M-V's values with 12 outer waters were 2.5 powers of ten off on average (50% of their mean size), with a mean error of +1.8.", {"for": ["q = 0", "q = −2"], "about": "The local approximation can err more for a metal's oxo ions than for other species. On seven such reactions it was within 0.04 eV of canonical CCSD(T) for four, and off by 1.0, 2.2 and 2.3 powers of ten for the rest, the last being for HMnO₄'s pKa with no outer waters, which it puts at −2.0 against the canonical −4.3 (about 50% off)."}], "members": [{"member": "q = +2", "note": "[TiO(H₂O)₅]²⁺ + C₆H₆O₂ ⇌ [Ti(C₆H₅O₂)(OH)(H₂O)₄]²⁺ + H₂O.", "ωB97M-V": -3.8, "PBE0-D3(BJ)": -1.3, "r²SCAN-D4": -0.7}, {"member": "q = 0", "note": "[Ti(OH)₄(H₂O)₂] + C₆H₆O₂ ⇌ [Ti(C₆H₄O₂)(OH)₂(H₂O)₂] + 2 H₂O.", "ωB97M-V": 6.3, "PBE0-D3(BJ)": 8.6, "r²SCAN-D4": 7.6, "CCSD(T)": 8.9}, {"member": "q = −2", "note": "[TiO(OH)₄]²⁻ + C₆H₆O₂ ⇌ [TiO(C₆H₄O₂)(OH)₂]²⁻ + 2 H₂O.", "ωB97M-V": 7.2, "PBE0-D3(BJ)": 10.0, "r²SCAN-D4": 8.7, "CCSD(T)": 9.2}], "agreement": {"margin": 0.5, "all methods": {"on_each_member's_sign": {"agree": 3, "disagree": 0}, "on_each_pair's_order": {"agree": 2, "disagree": 0, "too_close_to_tell": 1}}, "PBE0-D3(BJ) against ωB97M-V": {"on_each_member's_sign": {"agree": 3, "disagree": 0}, "on_each_pair's_order": {"agree": 3, "disagree": 0}, "mean_difference": 2.53, "mean_absolute_difference_as_percent_of_the_mean_size": 43.9, "mean_absolute_difference_in_changes_between_members_as_percent_of_their_mean_size": 4.5}, "r²SCAN-D4 against ωB97M-V": {"on_each_member's_sign": {"agree": 3, "disagree": 0}, "on_each_pair's_order": {"agree": 3, "disagree": 0}, "mean_difference": 1.97, "mean_absolute_difference_as_percent_of_the_mean_size": 34.1, "mean_absolute_difference_in_changes_between_members_as_percent_of_their_mean_size": 16.4}, "CCSD(T) against ωB97M-V": {"on_each_member's_sign": {"agree": 2, "disagree": 0}, "on_each_pair's_order": {"agree": 0, "disagree": 0, "too_close_to_tell": 1}, "mean_difference": 2.3, "mean_absolute_difference_as_percent_of_the_mean_size": 34.1, "mean_absolute_difference_in_changes_between_members_as_percent_of_their_mean_size": 66.7}}}, {"quantity": "log₁₀ K of exchange, with no outer waters", "methods_and_checks": ["Single points in def2-TZVPD and SMD water, with any CCSD(T) in a local approximation (DLPNO) and near its basis limit, on B3LYP-D4's structures and vibrations of the lowest forms that a learned potential proposed, at 25 °C. Each species' form was chosen by ωB97M-V, allowing for outer waters, and so needn't be its lowest without them, or in another method. We found too few measured constants of this sort to check it. As a rough guide, this is the check of our binding constants. Against 553 binding constants that were measured, or follow from measured constants, ωB97M-V's values with no outer waters were 9.3 powers of ten off on average (185% of their mean size), with a mean error of +9.3.", {"for": ["q = 0", "q = −2"], "about": "The local approximation can err more for a metal's oxo ions than for other species. On seven such reactions it was within 0.04 eV of canonical CCSD(T) for four, and off by 1.0, 2.2 and 2.3 powers of ten for the rest, the last being for HMnO₄'s pKa with no outer waters, which it puts at −2.0 against the canonical −4.3 (about 50% off)."}], "members": [{"member": "q = +2", "note": "[TiO(H₂O)₅]²⁺ + C₆H₆O₂ ⇌ [Ti(C₆H₅O₂)(OH)(H₂O)₄]²⁺ + H₂O.", "ωB97M-V": -3.2, "PBE0-D3(BJ)": -0.9, "r²SCAN-D4": 0.6, "LC-ωPBE-D3(BJ)": -4.1}, {"member": "q = 0", "note": "[Ti(OH)₄(H₂O)₂] + C₆H₆O₂ ⇌ [Ti(C₆H₄O₂)(OH)₂(H₂O)₂] + 2 H₂O.", "ωB97M-V": 6.4, "PBE0-D3(BJ)": 7.4, "r²SCAN-D4": 7.7, "LC-ωPBE-D3(BJ)": 7.0, "CCSD(T)": 9.0}, {"member": "q = −2", "note": "[TiO(OH)₄]²⁻ + C₆H₆O₂ ⇌ [TiO(C₆H₄O₂)(OH)₂]²⁻ + 2 H₂O.", "ωB97M-V": 12.1, "PBE0-D3(BJ)": 13.4, "r²SCAN-D4": 13.5, "LC-ωPBE-D3(BJ)": 12.9, "CCSD(T)": 14.0}], "agreement": {"margin": 0.5, "all methods": {"on_each_member's_sign": {"agree": 2, "disagree": 1}, "on_each_pair's_order": {"agree": 3, "disagree": 0}}, "PBE0-D3(BJ) against ωB97M-V": {"on_each_member's_sign": {"agree": 3, "disagree": 0}, "on_each_pair's_order": {"agree": 3, "disagree": 0}, "mean_difference": 1.53, "mean_absolute_difference_as_percent_of_the_mean_size": 21.2, "mean_absolute_difference_in_changes_between_members_as_percent_of_their_mean_size": 8.5}, "r²SCAN-D4 against ωB97M-V": {"on_each_member's_sign": {"agree": 2, "disagree": 1}, "on_each_pair's_order": {"agree": 3, "disagree": 0}, "mean_difference": 2.17, "mean_absolute_difference_as_percent_of_the_mean_size": 30.0, "mean_absolute_difference_in_changes_between_members_as_percent_of_their_mean_size": 16.3}, "LC-ωPBE-D3(BJ) against ωB97M-V": {"on_each_member's_sign": {"agree": 3, "disagree": 0}, "on_each_pair's_order": {"agree": 3, "disagree": 0}, "mean_difference": 0.167, "mean_absolute_difference_as_percent_of_the_mean_size": 10.6, "mean_absolute_difference_in_changes_between_members_as_percent_of_their_mean_size": 11.1}, "CCSD(T) against ωB97M-V": {"on_each_member's_sign": {"agree": 2, "disagree": 0}, "on_each_pair's_order": {"agree": 1, "disagree": 0}, "mean_difference": 2.25, "mean_absolute_difference_as_percent_of_the_mean_size": 24.3, "mean_absolute_difference_in_changes_between_members_as_percent_of_their_mean_size": 12.3}}}, {"quantity": "the product's shortest bond from the centre to that ligand, in Å", "methods_and_checks": ["B3LYP-D4 in C-PCM water, with no outer waters. Each species' form was chosen by ωB97M-V, allowing for outer waters, and so needn't be its lowest without them, or in another method."], "members": [{"member": "q = +2", "note": "In [Ti(C₆H₅O₂)(OH)(H₂O)₄]²⁺.", "B3LYP-D4": 1.776}, {"member": "q = 0", "note": "In [Ti(C₆H₄O₂)(OH)₂(H₂O)₂].", "B3LYP-D4": 1.919}, {"member": "q = −2", "note": "In [TiO(C₆H₄O₂)(OH)₂]²⁻.", "B3LYP-D4": 2.038}]}]}